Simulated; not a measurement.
{"formula": "CH8GaN", "space_group": "C2/c", "property": "orbital make-up of the electronic states", "method": {"name": "r²SCAN+rVV10, with Löwdin's projections of the states", "program": "our DFT code", "known_error": "In our tests on 61 crystals, our DFT code and VASP agreed within 0.05 eV on a centre and 1 point on a share nine times in ten, but another choice of orbitals often changes a share by 10 to 60% of itself, and typically moves a centre by 0.1 eV, or by 0.3 for an early metal's d and 0.7 for a metal's p."}, "notes": ["Our DFT code projects the states on free atoms' orbitals, made orthogonal by Löwdin's method, and our own script averages over energy, so counts and shares are approximate.", "A shell's centre is the mean energy of the middle 80% of its filled states, over all its element's atoms, and its marks are the means around their 10% and 90% points. Its count includes its share of the bonds, so a formally empty shell has one too.", "What a shell has below the lowest energy that is counted, as in the 2s bands of N, O and F, is left out, so its count can be short.", "Energies are from the valence-band top, and states are counted down to −12 eV, or −17 for Ga 4s. A shell may have gaps between its marks, so its centre is a mean and needn't be a level. Weight in a distant band can pull a mark far out, and the centre too.", "The shares of the highest filled and the lowest empty state are means over any states that are degenerate with them. Those within 0.3 eV can differ, since a flatter band nearby can outweigh that state.", "The rest of the states lies in shells that aren't named, such as most elements' outer s, or in no orbital, as between the atoms.", "The remaining notes are on the crystal's structure and ground state.", "In a crystal of molecules, the gap in r²SCAN+rVV10 was typically 35 to 45% narrower than by G₀W₀ in our tests."], "structure": {"cell": {"a": 18.355, "b": 4.831, "c": 12.082, "beta": 129.73}, "sites": [["N", "8f", 0.1115, 0.1419, 0.1913], ["H", "8f", 0.0471, 0.0478, 0.1376], ["H", "8f", 0.052, 0.1779, 0.9072], ["H", "8f", 0.0777, 0.4832, 0.2588], ["H", "8f", 0.0881, 0.3538, 0.5489], ["H", "8f", 0.126, 0.1962, 0.3793], ["H", "8f", 0.1603, -0.0147, 0.2369], ["H", "8f", 0.2002, 0.4093, 0.3677], ["H", "8f", 0.2274, 0.3096, 0.1253], ["Ga", "8f", 0.1198, 0.3442, 0.0517], ["C", "8f", 0.13, 0.3174, 0.3071]], "relaxed_in": "r²SCAN+rVV10", "starting_structure": "a measured one from the Crystallography Open Database"}, "values": {"filled_shells": {"N 2p": {"electrons_per_atom": 4.1, "centre_eV": -5.2, "lower_mark_eV": -8.5, "upper_mark_eV": -1.4}, "H 1s": {"electrons_per_atom": 0.8, "centre_eV": -3.28, "lower_mark_eV": -9.2, "upper_mark_eV": -0.3}, "Ga 4s": {"electrons_per_atom": 0.9, "centre_eV": -5.14, "lower_mark_eV": -6.4, "upper_mark_eV": -3.5}, "Ga 4p": {"electrons_per_atom": 1.8, "centre_eV": -0.85, "lower_mark_eV": -2.8, "upper_mark_eV": -0.2}, "C 2p": {"electrons_per_atom": 3.2, "centre_eV": -4.44, "lower_mark_eV": -6.7, "upper_mark_eV": -2.6}}, "shares_within_0.3_eV_of_the_valence_band_top_percent": {"H 1s": 63, "Ga 4p": 30, "N 2p": 3, "C 2p": 1, "the rest": 2}, "shares_within_0.3_eV_of_the_conduction_band_bottom_percent": {"Ga 4p": 36, "H 1s": 22, "Ga 4s": 9, "C 2p": 5, "N 2p": 2, "the rest": 26}, "shares_of_the_highest_filled_state_percent": {"H 1s": 61, "Ga 4p": 32, "N 2p": 4, "C 2p": 1, "the rest": 1}, "shares_of_the_lowest_empty_state_percent": {"Ga 4p": 37, "H 1s": 23, "Ga 4s": 10, "C 2p": 6, "N 2p": 1, "the rest": 23}}, "ground_state": {"method": "r²SCAN+rVV10", "program": "our DFT code", "energy_above_hull_meV_per_atom": 110, "magnetic_order": "none"}, "notes_on_the_results": {"notes": ["The remaining notes are on the crystal's structure and ground state.", "Its volume ends 7% smaller than in the measured structure from which it began. The calculation leaves out thermal and zero-point expansion."]}, "run_times": {"this_property": ["Our DFT code, r²SCAN+rVV10 single point with density of states (44 atoms, 6×6×6 k-mesh, 13×13×13 k-mesh for the density of states): 2.6 min on 16 vCPUs (AMD EPYC)."]}}